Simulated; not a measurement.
{"formula": "Sr3EuIrO6", "space_group": "R-3c", "property": "altermagnetism and spin splitting", "method": {"name": "r²SCAN", "program": "dft", "known_error": "Its classing of a given order agreed with a second analysis for all 137 antiferromagnets in our tests, so it is as sure as the calculated order and structure."}, "notes": ["These values belong to the calculated collinear order, which may well not be the real one, and another order would have others.", "The values leave out spin–orbit coupling.", "The remaining notes are on the crystal's structure and ground state.", "r²SCAN puts Eu's filled 4f levels too high, which narrows the gap of a compound of divalent Eu or closes it, and its volume can be 5% too small. It also binds trivalent Eu too weakly, by about 0.6 eV for each Eu atom beyond its usual error, in our test against measurement.", "The ground state's two gaps alone don't show whether spin–orbit coupling has inverted the bands.", "Beside the open 4f shell of trivalent Ce, Eu or Yb, the gap in r²SCAN usually opens at the 4f levels, and was 4 to 8 times too narrow in our tests on five oxides.", "r²SCAN can choose the wrong magnetic order, or give one to a crystal that really has none."], "caution": "The crystal's structure or ground state is in some doubt; see the notes after the results.", "values": {"is_altermagnet": false, "largest_spin_moment_within_a_sphere_μB": 6.13}, "structure": {"cell": {"a": 9.804, "c": 11.527}, "sites": [["Sr", "18e", 0.3684, 0, 0.25], ["Eu", "6a", 0, 0, 0.25], ["Ir", "6b", 0, 0, 0], ["O", "36f", 0.0246, 0.1825, 0.3925]], "relaxed_in": "r²SCAN", "starting_structure": "a guess, made by putting other elements into another crystal's structure, and relaxing or resizing it with learned potentials"}, "ground_state": {"method": "r²SCAN", "program": "dft", "energy_above_hull_meV_per_atom": 0, "magnetic_order": "antiferromagnetic"}, "notes_on_the_results": {"notes": ["In the calculated order, spins are opposed in all of the Eu–Eu pairs at 5.76 Å and in all at 5.98 Å. The real crystal's pattern can be another.", "It isn't an altermagnet, since an inversion takes one spin's atoms to the other's, which makes the two spins' bands the same at every k-point. None of the orders that were searched is one.", "The remaining notes are on the crystal's structure and ground state.", "Its Eu has a moment of about 6 μB, which marks it as trivalent, or nearly so. The real trivalent ion has no moment in its ground state, since its orbital moment, which is left out here, cancels its spin. r²SCAN also puts its one empty majority-spin 4f level at or just above the Fermi level, which closes any real gap or makes it far too narrow."]}}